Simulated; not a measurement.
{"material": "amorphous Si₇₀P₂₁Ca₉ oxide", "family": "silicate glasses and oxynitrides", "design": {"base": "Si", "second": "Ca", "second_percent": 9, "third": "P", "third_percent": 21, "fourth": null, "fourth_percent": 0, "nitrogen": 0}, "nominal_atomic_percent": {"Ca": 2.99, "O": 66.83, "P": 6.97, "Si": 23.22}, "method": "One cell of this glass, which learned potentials quenched from the melt and DFT then relaxed. One cell's values scatter about the glass's. Springs kept the hot anions from pairing. So fast a quench leaves more disorder than a real glass has, and the composition may really crystallise or unmix. VASP then calculated the cells in r²SCAN+rVV10 at one k-point, without spin. A cell counts as relaxed if no force is over 0.15 eV/Å. A learned potential proposes how the ions follow a strain or a field, and directions in which it slides are pinned. That can leave one cell's modulus a fifth too high. The moduli are Voigt's averages, an upper bound. Neighbours are counted within 1.32 times the cation's usual distance to its three nearest anions, and their means are over the cations. The mean bond length averages each kind of bond's median. The formation energy is from the elements' crystals and molecules, whose runs had their own cutoff and k-meshes, with no correction. The electrons' responses are plain r²SCAN's. The spectrum is of independent electrons on a finer mesh, with the empty bands raised by HSE06's shift. Tauc's line is fitted where α is 30,000 to 200,000 per cm, and no gap is given where it ends well below the cells' lowest transitions. The index is at 633 nm, from ε∞ in a finite field, with that spectrum's dispersion.", "check_against_measurements": {"summary": "Against measurements on dense films and bulk glasses of oxides and oxynitrides, this method's mean error, and its root-mean-square error in a change, were: density 1% low and 5% (45 cases); Young's modulus 18% low and 21% (29 cases); index 1% high and 3% (34 cases); dielectric constant κ 3% low and 37% (76 cases); Tauc gap 13% low and 23% (31 cases, and 1 with no value). Over amorphous materials of all sorts, they were 1% high and 2% for 50 bond lengths, and 1% high and 13% for 53 coordination numbers. No formation energy or thermal conductivity was compared.", "properties": {"density": {"bar": "met", "least_change_taken_as_resolved": "12%"}, "Young's modulus": {"bar": "missed, with an error in a change of 21% (23% among films), against a bar of 11% and 64% for predicting no change", "least_change_taken_as_resolved": "26%"}, "refractive index": {"bar": "missed, with an error in a change of 4.1% among films, against a bar of 3.5% and 19% for predicting no change", "least_change_taken_as_resolved": "7%"}, "dielectric constant κ": {"bar": "missed, with an error in a change of 37% (45% among films), against a bar of 15% and 90% for predicting no change", "least_change_taken_as_resolved": "57%"}, "Tauc gap": {"bar": "missed, with an error in a change of 23%, against a bar of 9% and 39% for predicting no change", "least_change_taken_as_resolved": "26%"}, "mean bond length": {"bar": "missed, with an error in a change of 2.7% among films, against a bar of 2% and 22% for predicting no change", "least_change_taken_as_resolved": "4%"}, "mean coordination number": {"bar": "missed, with an error in a change of 13% (15% among films), against a bar of 10% and 69% for predicting no change", "least_change_taken_as_resolved": "17%"}}}, "atoms_in_the_cell": {"Ca": 3, "O": 64, "P": 6, "Si": 23}, "density_g_per_cm3": 2.251, "youngs_modulus_gpa": 51.704, "mean_coordination": 4.156, "mean_bond_length_angstrom": 1.702, "formation_energy_ev_per_atom": -2.909, "static_dielectric_constant": 4.189, "refractive_index": 1.471, "tauc_gap_ev": 7.682, "bulk_modulus_gpa": 25.115, "shear_modulus_gpa": 22.347, "electronic_dielectric_constant": 2.141, "hse06_gap_between_levels_at_gamma_ev": 6.347, "failures": [], "structure_from_the_learned_potential": {"cubic_cell_side_angstrom": 11.331, "positions_angstrom": {"Ca": [[4.555, 6.218, 9.768], [4.848, 2.322, 9.476], [3.793, 9.505, 9.604]], "O": [[10.744, 6.875, 2.478], [8.912, 10.851, 0.031], [6.507, 6.612, 4.268], [4.343, 6.219, 2.792], [10.326, 2.303, 4.341], [6.184, 2.834, 0.004], [1.721, 0.383, 0.911], [7.549, 10.099, 9.294], [5.631, 11.2, 3.541], [0.299, 8.143, 8.943], [8.697, 6.885, 5.811], [9.164, 2.977, 0.194], [5.802, 8.321, 9.82], [4.233, 4.299, 4.465], [0.622, 0.244, 4.335], [5.118, 5.158, 0.242], [11.06, 1.366, 10.742], [7.487, 4.812, 0.957], [6.896, 5.11, 6.42], [3.356, 1.823, 11.02], [8.031, 7.626, 8.746], [10.835, 1.035, 2.061], [10.197, 10.381, 9.084], [0.177, 7.417, 0.054], [2.995, 4.023, 2.186], [2.363, 11.147, 6.256], [10.076, 4.785, 5.078], [3.06, 10.74, 3.796], [4.49, 5.879, 7.117], [5.225, 8.641, 3.064], [5.763, 4.417, 8.845], [10.307, 3.474, 9.261], [5.623, 3.862, 2.274], [7.963, 8.429, 11.136], [7.532, 9.433, 4.009], [2.565, 3.051, 6.115], [5.124, 3.203, 6.616], [11.315, 7.02, 5.868], [2.6, 7.399, 10.074], [3.05, 3.584, 8.567], [1.488, 10.437, 8.626], [10.089, 8.841, 4.506], [6.177, 7.643, 6.586], [3.905, 8.289, 7.537], [4.169, 1.69, 4.576], [4.151, 7.429, 5.155], [10.066, 5.489, 7.601], [0.632, 4.099, 3.37], [3.82, 0.301, 8.477], [1.373, 9.083, 4.864], [0.934, 2.948, 1.018], [6.841, 10.068, 1.527], [3.848, 1.13, 2.011], [3.873, 10.684, 0.196], [9.363, 11.255, 3.862], [9.258, 9.268, 2.056], [10.023, 5.463, 0.488], [0.793, 3.973, 7.473], [8.805, 1.253, 9.452], [1.536, 1.653, 7.901], [0.616, 5.619, 9.512], [1.118, 5.512, 1.176], [9.399, 4.034, 2.617], [11.075, 9.528, 6.811]], "P": [[6.071, 4.113, 0.751], [7.314, 8.518, 9.661], [11.133, 6.392, 1.159], [4.63, 7.382, 6.636], [3.266, 0.656, 0.608], [2.047, 3.089, 7.595]], "Si": [[2.392, 0.218, 7.818], [10.638, 0.878, 3.656], [4.173, 0.519, 3.473], [1.426, 4.129, 1.968], [7.148, 6.564, 5.763], [4.05, 3.027, 5.422], [0.473, 1.419, 0.84], [10.432, 3.838, 3.847], [11.078, 4.683, 8.541], [0.084, 9.62, 8.381], [5.08, 7.229, 3.786], [1.836, 10.633, 4.83], [9.021, 4.308, 1.08], [6.302, 9.84, 3.029], [4.306, 4.607, 2.877], [5.637, 4.606, 7.302], [8.87, 10.978, 9.749], [11.305, 8.592, 5.509], [10.051, 6.034, 6.085], [1.039, 7.139, 9.97], [9.816, 2.285, 10.224], [8.251, 9.64, 0.858], [9.09, 9.68, 3.617]]}}, "structure_relaxed_by_dft": {"cubic_cell_side_angstrom": 11.338, "positions_angstrom": {"Ca": [[4.552, 6.206, 9.786], [4.857, 2.323, 9.501], [3.799, 9.506, 9.61]], "O": [[10.756, 6.893, 2.474], [8.908, 10.852, 0.027], [6.515, 6.628, 4.27], [4.352, 6.231, 2.785], [10.328, 2.299, 4.35], [6.181, 2.819, 0.025], [1.736, 0.384, 0.899], [7.543, 10.101, 9.296], [5.642, 11.218, 3.539], [0.297, 8.151, 8.95], [8.706, 6.896, 5.819], [9.177, 2.979, 0.193], [5.802, 8.319, 9.816], [4.223, 4.318, 4.465], [0.628, 0.248, 4.345], [5.117, 5.14, 0.242], [11.061, 1.351, 10.745], [7.482, 4.802, 0.956], [6.897, 5.125, 6.43], [3.359, 1.839, 11.032], [8.025, 7.628, 8.745], [10.86, 1.045, 2.067], [10.19, 10.383, 9.085], [0.168, 7.416, 0.051], [2.996, 4.033, 2.176], [2.368, 11.158, 6.267], [10.085, 4.794, 5.073], [3.07, 10.756, 3.805], [4.502, 5.89, 7.15], [5.22, 8.66, 3.084], [5.779, 4.414, 8.864], [10.331, 3.464, 9.266], [5.624, 3.868, 2.28], [7.955, 8.435, 11.131], [7.541, 9.436, 4.011], [2.57, 3.05, 6.124], [5.122, 3.218, 6.618], [11.332, 7.021, 5.881], [2.598, 7.4, 10.083], [3.066, 3.579, 8.569], [1.472, 10.451, 8.633], [10.107, 8.839, 4.501], [6.172, 7.652, 6.587], [3.9, 8.298, 7.533], [4.17, 1.707, 4.567], [4.153, 7.411, 5.165], [10.068, 5.481, 7.601], [0.63, 4.083, 3.357], [3.816, 0.298, 8.497], [1.383, 9.09, 4.873], [0.944, 2.946, 0.995], [6.843, 10.069, 1.531], [3.85, 1.131, 2.006], [3.892, 10.711, 0.18], [9.378, 11.249, 3.847], [9.259, 9.253, 2.049], [10.017, 5.475, 0.499], [0.809, 3.981, 7.485], [8.801, 1.255, 9.457], [1.543, 1.663, 7.909], [0.61, 5.624, 9.517], [1.101, 5.511, 1.169], [9.401, 4.031, 2.619], [11.076, 9.529, 6.812]], "P": [[6.07, 4.103, 0.759], [7.311, 8.52, 9.66], [11.133, 6.398, 1.159], [4.629, 7.385, 6.647], [3.275, 0.665, 0.602], [2.057, 3.093, 7.601]], "Si": [[2.387, 0.219, 7.829], [10.648, 0.876, 3.66], [4.18, 0.529, 3.472], [1.425, 4.127, 1.955], [7.155, 6.578, 5.769], [4.052, 3.042, 5.42], [0.479, 1.415, 0.833], [10.437, 3.833, 3.85], [11.085, 4.682, 8.544], [0.073, 9.624, 8.383], [5.081, 7.237, 3.79], [1.844, 10.643, 4.838], [9.02, 4.308, 1.082], [6.308, 9.851, 3.037], [4.304, 4.618, 2.874], [5.646, 4.609, 7.318], [8.865, 10.985, 9.75], [11.318, 8.592, 5.509], [10.059, 6.038, 6.087], [1.032, 7.142, 9.976], [9.823, 2.281, 10.228], [8.251, 9.638, 0.856], [9.102, 9.671, 3.613]]}}, "run_times": ["melt and quench on the learned potential PET-MAD-S 1.6 (with VASP's single points, to correct its pressure), 6 runs (96 to 103 atoms): 6,326 to 9,126 s each on 4 vCPUs (AMD EPYC).", "r²SCAN+rVV10 relaxation in VASP, 6 runs (96 to 103 atoms): 228 to 824 s each on 16 vCPUs (AMD EPYC, Intel Xeon).", "r²SCAN response to a field in VASP, 4 runs (96 to 103 atoms): 1,224 to 2,839 s each on 16 vCPUs (AMD EPYC).", "r²SCAN response to a field in VASP (again, by damped steps, as the Born charges had missed their sum rule), 4 runs (96 to 103 atoms): 1,812 to 2,414 s each on 16 vCPUs (AMD EPYC).", "r²SCAN+rVV10 force constants in VASP, 4 runs (96 to 103 atoms): 394 to 751 s each on 16 vCPUs (AMD EPYC).", "r²SCAN+rVV10 elastic constants in VASP, 5 runs (96 to 103 atoms): 846 to 1,414 s each on 16 vCPUs (AMD EPYC).", "HSE06 levels in VASP, 4 runs (96 to 103 atoms): 159 to 360 s each on 16 vCPUs (AMD EPYC, Intel Xeon).", "r²SCAN optical spectrum in VASP, 4 runs (96 to 103 atoms): 516 to 1,106 s each on 16 vCPUs (AMD EPYC).", "r²SCAN+rVV10 elastic constants in VASP, with no result: 1,118 s on 16 vCPUs (AMD EPYC)."]}